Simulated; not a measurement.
{"formula": "W0.75Cr0.25", "space_group": "Im-3m", "property": "random alloy", "of": {"alloy": "W1-xCrx", "x": 0.25}, "method": {"name": "r²SCAN on a special quasirandom cell of 60 atoms, at 0 K and without the entropy of mixing", "program": "The DFT code, and icet 4.0 for the arrangement", "known_error": "In our tests on six alloys of two metals, the mixing energy missed the measured or fitted one by 17 meV per atom on average, and by 48 in Cu–Au; but only one of those (Fe–V) had Cr, Fe or Co, and in other tests the formation energies of several compounds of these metals were 100 to 200 meV per atom off."}, "notes": ["The cell's spins were started in the antiferromagnetic order that was found for Cr. No other start was tried, so a lower state may exist, and a real alloy's spins may be disordered. The mixing energy is taken from each end member's own lowest state, which for W has no moments.", "In our tests on metals, r²SCAN made strong magnets' moments 14% too large on average, and gave moments to many that have no magnetic order, which can also shift a mixing energy.", "Spin–orbit coupling is left out, though it is strong on W, and can change or remove the moments, and with them the order and any gap.", "The distances are means over each shared site's 8 nearest atoms.", "r²SCAN puts the magnetic metals Cr, Fe and Co too low in energy beside many of their compounds, so one that has been made can seem unstable, most of all where that element is among its competing phases. In our tests, the formation energies of CoSb, Co₂P, Zr₂Co, HfCo₂, FeGe, FeSi and Cr₃Si lay about 0.1 to 0.2 eV per atom above measured ones, but those of Pt's alloys with Cr or Fe (CrPt₃, FePt, FePt₃ and Fe₃Pt) lay about as far below."], "structure": {"cell": {"a": 3.111}, "sites": [[{"W": 0.75, "Cr": 0.25}, "2a", 0, 0, 0]], "relaxed_in": "r²SCAN", "starting_structure": "one between the relaxed W and Cr, both begun in the structure of W, which is a measured one from the Crystallography Open Database"}, "values": {"mixing_energy_meV_per_atom": 129.5, "interaction_parameter_eV_per_shared_site": 0.691, "formation_energy_eV_per_atom": 0.129, "net_spin_moment_μB_per_atom": null, "mean_sizes_of_spin_moments_in_atomic_spheres_μB": {"Cr": 1.46, "W": 0.24}, "density_g_per_cm3": 16.65, "volume_Å3_per_atom": 15.05, "volume_above_vegards_law_percent": -0.6, "mean_nearest_neighbour_distances_Å": {"W–W": 2.7, "W–Cr": 2.68, "Cr–Cr": 2.66}}, "ground_state": {"method": "r²SCAN", "program": "dft", "energy_above_hull_meV_per_atom": 129}, "notes_on_the_results": {"notes": ["The mixing energy takes the end members on their usual meshes, and would be 128.2 meV per atom with them on the cell's own k-points. In our tests on small cells of metals, the k-points left errors of up to 4 meV per atom in the mixing energy.", "The cell's net moment of 0.01 μB per atom doesn't count as a value, since it depends on how this one arrangement shares the atoms between the two directions of spin.", "The structure is the supercell's average, in W's symmetry, and the atoms lie up to 0.07 Å from its sites. A learned potential took the relaxation's first steps, and DFT finished it.", "The formation energy is relative to antiferromagnetic bcc Cr and bcc W.", "Another structure of this formula, one built by analogy with a form of VW₃, in space group Fm-3m, lies 6 meV per atom below the crystal. That structure has a formation energy of 0.123 eV per atom and 14.9 Å³ per atom, and is listed with 4 atoms in its primitive cell. On its own mesh of k-points, that structure's gap is zero in r²SCAN (a full calculation may find another magnetic order, and a gap that differs by about 1 eV)."]}, "run_times": {"this_property": ["r²SCAN single point, 22 runs: from 1 s (1 atom, 9×9×9 k-mesh, spin-polarised) to 28 s (4 atoms, 2,000 k-points, spin-polarised, light settings) on 4 vCPUs, summing to 2.6 min.", "r²SCAN single point (60 atoms, 120 k-points, spin-polarised): 43 min on 32 vCPUs (AMD EPYC).", "r²SCAN single point (2 atoms, 3,600 k-points, spin-polarised): 26 s on 16 vCPUs (AMD EPYC).", "r²SCAN relaxation, 6 runs: from 4 s (1 atom, 18×18×18 k-mesh, 4 steps) to 21 s (2 atoms, 8,788 k-points, spin-polarised, 5 steps) on 4 vCPUs, summing to 70 s.", "r²SCAN relaxation (60 atoms, 48 k-points, spin-polarised, 6 steps): 82 min on 16 vCPUs (AMD EPYC).", "r²SCAN single point with band energies, 4 runs: from 2 s (1 atom, 14×14×14 k-mesh, bands at 413 k-points) to 15 s (2 atoms, 8,788 k-points, bands at 819 k-points, spin-polarised) on 4 vCPUs (AMD EPYC), summing to 31 s.", "r²SCAN single point with density of states (1 atom, 21×21×21 k-mesh): 2 s on 4 vCPUs (Intel Xeon 6975P-C).", "r²SCAN+SOC single point with density of states (1 atom, 21×21×21 k-mesh): 7 s on 4 vCPUs (AMD EPYC 9R45).", "The learned potential PET-OMat, first guess at the structure, which DFT may not use (1 atom): 10 s on 4 vCPUs (AMD EPYC).", "The learned potential PET-OMat, relaxations of the shaken end members, with the choice of their supercell (60 atoms): 23 s on 4 vCPUs (AMD EPYC).", "icet and the learned potential PET-OMat, search for a special quasirandom structure, and its relaxation to start DFT from (60 atoms): 20 s on 4 vCPUs (AMD EPYC).", "Together these used 45 vCPU-hours.", "Of these, the runs added for a random alloy's supercell used 45 vCPU-hours.", "Its runs, timed or not, include those on its pure end members."]}}